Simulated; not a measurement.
{"formula": "Sc5IrGa4", "space_group": "P4/mmm", "property": "optical response and colour of a metal", "method": {"name": "r²SCAN", "program": "dft", "known_error": "In our tests on 21 metals, its reflectance near 633 nm missed the measured one by 4 percentage points in the median, but by 19 to 28 in copper, TiN and AuAl₂, and in an earlier test by 38 in VN."}, "notes": ["The spectrum is that of independent particles, without local fields or spin–orbit coupling. The free electrons' damping isn't calculated, but taken as 0.1 eV. The transitions between bands are smeared by 0.1 eV, and their lifetimes, which would smooth peaks and dips, are left out.", "A reflectance is a flat surface's at normal incidence, and the colour is that of its mirror reflection in daylight. They and ε are means over polarisations. The film is free-standing and has that mean ε, and the sunlight is AM1.5G. The sphere is far smaller than the wavelength, and a value for a range is a mean over photon energy.", "The lowest plasmon is taken as the first energy at which ε₁ rises through zero with an ε₂ under 2, or under 5 if that zero is sharp. The strongest peak of energy loss can lie far higher. Over 8 eV ε₁ often grazes zero, so the plasmon can be many eV wide, and another zero could have counted. Its energy hasn't been tested against measurement."], "structure": {"cell": {"a": 3.31, "c": 16.63}, "sites": [["Sc", "1a", 0, 0, 0], ["Sc", "2g", 0, 0, 0.2051], ["Sc", "2g", 0, 0, 0.4075], ["Ir", "1d", 0.5, 0.5, 0.5], ["Ga", "2h", 0.5, 0.5, 0.1026], ["Ga", "2h", 0.5, 0.5, 0.3065]], "relaxed_in": "r²SCAN", "starting_structure": "a calculated one from the Alexandria database"}, "values": {"unscreened_plasma_energy_of_free_electrons_eV": 3.26, "least_unscreened_plasma_energy_over_polarisations_eV": 2.54, "polarisation_of_plasmon_and_onset": "across c", "lowest_plasmon_eV": 14.34, "interband_onset_eV": null, "reflectance_percent": {"450 nm": 54, "550 nm": 57, "633 nm": 58, "650 nm": 59}, "permittivity_at_633_nm": {"ε1": -1.1, "ε2": 26}, "interband_ε2": {"0.5 eV": 30, "0.75 eV": 23, "1 eV": 25, "1.25 eV": 37, "1.5 eV": 39, "2 eV": 25, "3 eV": 14, "5 eV": 10}, "plasmonic_quality_−ε1/ε2_at_633_nm": 0.04, "colour_CIELAB": {"L*": 80, "a*": 0, "b*": 3, "C*": 3}, "sunlight_absorbed_by_an_opaque_piece_percent": 42, "daylight_through_a_10_nm_film_percent": 20, "width_of_hyperbolic_range_eV": 0.0, "absorption_of_a_small_sphere_in_water_um2_per_um3": {"400 to 700 nm": 14, "700 to 1350 nm": 3.4}, "mean_interband_ε2_from_800_to_2500_nm": 30}, "ground_state": {"method": "r²SCAN", "program": "dft", "energy_above_hull_meV_per_atom": 34, "magnetic_order": "none"}, "notes_on_the_results": {"notes": ["The free electrons' plasma energy is 3.26 eV (3.6 across c and 2.5 along c). The plasmon is given for light polarised across c, where the crystal conducts best. That polarisation's ε₁ first rises through zero at 0.67 eV, but with an ε₂ of 30 that is too damped to count as a plasmon. The lowest zero that is sharp, or has little loss, is the plasmon at 14.34 eV.", "Up to 8 eV, the mean ε₂ of the transitions between bands has a local peak of 41 at 1.4 eV. For light polarised across c, the ε₂ of the transitions between bands is already over 1 at 0.3 eV, the lowest energy that is looked at, so no onset is given. A clear window, in which it stays under 1 just above the plasmon, is looked for only where the plasmon lies under 5 eV.", "The absorption of a small sphere of it in water has no strong, clear peak between 0.5 and 5 eV, but rises to 53 μm² per μm³ by 5 eV. The sphere's plasmon needs ε₁ near −3.5 and a small ε₂.", "From 4.43 eV to 4.63 eV, ε₁ is negative for one polarisation and positive for another, and that is the widest of several such stretches. But to count as hyperbolic it has to be larger in size than ε₂ in both, and no such range is 0.05 eV wide. Within that stretch it comes nearest at 4.55 eV, where ε is −0.77 + 11i across c and 0.74 + 11i along c."]}, "run_times": {"this_property": ["r²SCAN single point with independent-particle optics (10 atoms, 324 k-points, 162-point k-mesh for the optics, 150 bands, k·p interpolation between the k-points): 67 s on 4 vCPUs (AMD EPYC)."]}}